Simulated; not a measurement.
{"case": "Cl as an interstitial at the interface of Er₃Si₅(11-21) on Si(001)", "method": "The results below are calculated by density functional theory, and not measured. Each follows the name of its functional. The learned potential PET-MAD relaxed 320 starting structures. From its lowest, the roomiest holes, forms found in other regions and displacements of the best, r²SCAN in our DFT code (PAW, 500 eV, Gaussian smearing of 0.1 eV) relaxed 35 to 0.02 eV/Å on a shifted 3×3 k-mesh, and gave the listed sites' values on 6×6. The slab has a dipole correction. Its two ends are held, at the distance that PET-MAD's relaxation or else the clean cell gave, unless r²SCAN's stress across it was over 0.3 GPa and so reset that. HSE06, also in our DFT code, ran on the whole cell at r²SCAN's structures. Its value is its difference from r²SCAN on 2×2, added to r²SCAN's. Band edges are the bulk crystal's in the same functional, placed in the cell by the potential at its atoms. For the lower density, only each region's lowest site, and any undistorted rival of a distorted one, were relaxed again by r²SCAN in a wider cell, with spin where they had it and values on 2×2. The meshes leave a change of under about 0.03 eV between the densities unresolved. Er is trivalent, with its 4f shell in the core, and PET-MAD was given Y in its place. A site has spin only where a moment is given. Nothing has spin–orbit coupling.", "check_against_measurements": "This method failed its check against measurements: r²SCAN missed 14 segregation and partition energies at silicides and germanides by 0.46 eV (root mean square), against 0.28 eV for guessing zero, though nearly all of those rest on one study each and about half weren't at equilibrium. Its shifts at the lowest site missed 22 measured changes in the effective barrier, mostly at unknown densities of dopant, by 0.26 eV, against 0.29 eV for guessing no change, and had the right sign for only 11 of the 15 that were 0.1 eV or more. No measurement tested the segregation energy from the semiconductor's interior, which site is lowest, the barriers themselves, or any value in HSE06 or at the lower density.", "numerical_checks": "In 24 cases at contacts, r²SCAN single points in VASP came within 0.08 eV of our DFT code's for one segregation energy each and any shift, and a finer k-mesh moved those by up to 0.04 eV. A longer search found no lower site for that energy but for a form of Se in Si that only a dense sheet can take. A slab thinner by a fifth moved four dopants' energies at one contact by up to 0.07 eV from the semiconductor's interior and 0.13 eV from the metal's.", "limits": "This is one ordered interface at 0 K, with one dopant atom in each cell. It has no steps, dislocations, vacancies, clusters or second phases, which can dominate a real sample, and nothing tests whether so much of the dopant would dissolve.", "interface": "Calculated figures here are r²SCAN's, unless another method is named. Er₃Si₅ (AlB₂ type with ordered vacancies, space group P-62m, with a = 6.52 and c = 4.12 Å before straining) is laid with its (11-21) face on Si(001), and its [−1 1 0 0] direction along the semiconductor's [0 1 0]. The semiconductor has r²SCAN's own lattice, and the contact is strained to fit it, by −3.7% along that direction and +3.6% across it. This orientation was picked because it fits a small cell, and needn't be the one in which a real film grows. The Si ends in a plane of 4 Si, with 1 bond between those atoms. The next plane has 2 Si, and the one over it 1 Si. At the interface, 1 Si lies off the contact's own sites, and is counted with it. The bonds from the semiconductor to the contact, up to 1.2 times the sum of the covalent radii, are 5 Si–Si of 2.31 to 2.43 Å and 4 Si–Er of 3.00 to 3.33 Å. The contact lacks 1 Si, whose site 2.0 Å over the boundary is empty. The slab has 29 Å of the semiconductor under 15 Å of the contact. The contact's far face is held on the strained crystal's sites, and is bare. Hydrogen closes every bond of the semiconductor's far face. The learned potential PET-MAD searched over where each crystal ends and how the two lie, with single atoms of Er and Si added or removed, and r²SCAN relaxed 10 of its lowest structures. The lowest of those was taken. Short anneals with that potential then found no lower arrangement of the same atoms, and in r²SCAN another is only 0.18 eV higher. Er has its 4f shell in the core, and in that search the learned potential treated it as yttrium. The search may have missed a lower structure, and kept only abrupt ones, so any mixing or further reaction of the two crystals is left out. The structure wasn't compared with a measured one.", "definitions": "The segregation energy is that of the cell with Cl on the lowest site found at the interface, less that with it on the lowest found in one side's interior, both as an interstitial. It is negative where the dopant prefers the interface, which reaches from about 2.6 Å under the boundary to 3.4 Å over it. The boundary is the height at which Si, below, meets Er₃Si₅. The energies in sites count from that lowest site at the interface. Every cell is neutral and has one dopant, so in an interior too the dopants form a sheet. Its carriers can pass to the other side, 1 to 2 nm away, so that reference isn't a bulk crystal's at a set Fermi level. The shift is the doped cell's barrier for electrons less the clean cell's, from the electrostatic potential at the deep atoms of each side, so that it includes any band bending in the first 1 to 2 nm. The barrier for holes changes by as much the other way. A barrier lies between the Fermi level and a band edge of bulk Si, and is negative where the Fermi level is in that band. Cl was also tried in place of Er or Si, with DFT only where the potential put that near the lowest. Sites that replace different atoms are compared at the chemical potentials that the crystals Si and Er₃Si₅ set.", "warnings": ["HSE06 had a coarse k-mesh here, on which other contacts' shifts were up to about 0.1 eV off.", "Some of these results are doubtful; see the notes after them."], "dopant_density_in_1e14_per_cm2": 1.69, "segregation_energy_eV": {"from the interior of Si": {"r2SCAN": -3.91, "HSE06": -3.89}, "from the interior of Er₃Si₅": {"r2SCAN": -2.0, "HSE06": -2.2}}, "electron_barrier_shift_eV": {"r2SCAN": -0.4, "HSE06": -0.5}, "lowest_site_at_the_interface": {"relaxed_in": "r2SCAN", "place": "the interface", "sort": "as an interstitial", "height_over_the_boundary_A": 0.5, "neighbours": "1 Si at 2.27 Å and 2 Er at 2.68 to 2.76 Å", "largest_move_of_another_atom_A": 1.4}, "partition_energy_eV": {"inside Er₃Si₅ less inside Si": {"r2SCAN": -1.91, "HSE06": -1.69}}, "barriers_eV": {"r2SCAN": {"clean": {"for electrons": 0.58, "for holes": 0.2}, "doped": {"for electrons": 0.18, "for holes": 0.6}}, "HSE06": {"clean": {"for electrons": 0.77, "for holes": 0.38}, "doped": {"for electrons": 0.27, "for holes": 0.88}}}, "at_a_lower_density_in_r2SCAN": {"dopant_density_in_1e14_per_cm2": 0.42, "segregation_energy_eV": {"from the interior of Si": -3.63, "from the interior of Er₃Si₅": -2.08}, "electron_barrier_shift_eV": -0.09, "neighbours_at_the_interface": "1 Si at 2.27 Å and 2 Er at 2.64 to 2.77 Å"}, "over_all_sorts_of_site_in_r2SCAN": {"lowest_sort": {"at the interface": "as an interstitial", "inside Si": "as an interstitial", "inside Er₃Si₅": "in place of Si"}, "segregation_energy_eV": {"from the interior of Si": -3.91, "from the interior of Er₃Si₅": -0.54}, "electron_barrier_shift_eV": -0.4}, "sites": [{"relaxed_in": "r2SCAN", "place": "the interior of Si", "sort": "as an interstitial", "height_over_the_boundary_A": -15.6, "neighbours": "2 Si at 2.17 to 2.18 Å", "largest_move_of_another_atom_A": 0.8, "counts_as_the_interface": false, "energy_eV": {"r2SCAN": 3.91, "HSE06": 3.89}, "raises_the_upper_ends_levels_against_the_lowers_by_eV": {"r2SCAN": 0.62}}, {"relaxed_in": "r2SCAN", "place": "the interface", "sort": "as an interstitial", "height_over_the_boundary_A": -0.1, "neighbours": "1 Si at 2.56 Å and 1 Er at 2.63 Å", "counts_as_the_interface": true, "energy_eV": {"r2SCAN": 0.52}, "electron_barrier_shift_eV": {"r2SCAN": 0.07}}, {"relaxed_in": "r2SCAN", "place": "the interface", "sort": "as an interstitial", "height_over_the_boundary_A": 0.5, "neighbours": "1 Si at 2.27 Å and 2 Er at 2.68 to 2.76 Å", "largest_move_of_another_atom_A": 1.4, "counts_as_the_interface": true, "energy_eV": {"r2SCAN": 0.0, "HSE06": 0.0}, "electron_barrier_shift_eV": {"r2SCAN": -0.4, "HSE06": -0.5}}, {"relaxed_in": "r2SCAN", "place": "the interface", "sort": "as an interstitial", "height_over_the_boundary_A": 2.9, "neighbours": "3 Er at 2.61 to 2.73 Å", "largest_move_of_another_atom_A": 1.7, "counts_as_the_interface": true, "energy_eV": {"r2SCAN": 0.07, "HSE06": 0.16}, "electron_barrier_shift_eV": {"r2SCAN": -0.03, "HSE06": -0.05}}, {"relaxed_in": "r2SCAN", "place": "the interface", "sort": "as an interstitial", "height_over_the_boundary_A": 3.1, "neighbours": "3 Er at 2.59 to 2.69 Å", "largest_move_of_another_atom_A": 0.8, "counts_as_the_interface": true, "energy_eV": {"r2SCAN": 0.43}, "electron_barrier_shift_eV": {"r2SCAN": 0.01}}, {"relaxed_in": "r2SCAN", "place": "the interior of Er₃Si₅", "sort": "as an interstitial", "height_over_the_boundary_A": 6.2, "neighbours": "3 Er at 2.51 to 2.59 Å", "largest_move_of_another_atom_A": 0.7, "counts_as_the_interface": false, "energy_eV": {"r2SCAN": 2.0, "HSE06": 2.2}}, {"relaxed_in": "r2SCAN", "place": "the interior of Er₃Si₅", "sort": "in place of Si", "height_over_the_boundary_A": 7.6, "neighbours": "5 Er at 2.77 to 3.30 Å", "replaces_atom": 120, "largest_move_of_another_atom_A": 1.3, "counts_as_the_interface": false, "energy_eV": {"r2SCAN": 0.54}}, {"relaxed_in": "r2SCAN", "place": "the interior of Er₃Si₅", "sort": "as an interstitial", "height_over_the_boundary_A": 8.7, "neighbours": "4 Er at 2.69 to 2.77 Å", "largest_move_of_another_atom_A": 1.6, "counts_as_the_interface": false, "energy_eV": {"r2SCAN": 2.02}}], "change_in_an_electrons_potential_energy": {"about": "In r²SCAN, with the dopant on that lowest site: the median over the other atoms in slices of 4 Å, against the deep atoms of Si.", "height_over_the_boundary_A": [-29, -26, -22, -18, -14, -10, -6, -2, 2, 6, 10, 14], "eV": [0.0, 0.0, 0.0, 0.0, 0.0, 0.0, -0.01, 0.0, 0.31, 0.38, 0.39, 0.4]}, "structures": {"about": "Cartesian positions in Å, both relaxed in r²SCAN. The doped one has the lowest site at the interface, and began from PET-MAD's relaxed structure. Atoms count from 1.", "cell": [[7.6993, 0.0, 0.0], [0.0, 7.6993, 0.0], [0.0, 0.0, 58.9271]], "boundary_z": 36.98, "held_atoms": [1, 2, 9, 10, 17, 18, 25, 26, 33, 34, 35, 36, 37, 38, 39, 40, 138, 139, 140, 141, 142, 143, 144, 145], "clean": ["Si 1.615 5.769 7.873", "Si 1.963 7.694 9.159", "Si 3.884 3.845 10.519", "Si 3.847 5.770 11.878", "Si 5.772 1.921 13.239", "Si 5.775 3.846 14.600", "Si 0.000 7.695 15.962", "Si 7.700 1.922 17.323", "Si 1.615 1.920 7.874", "Si 1.963 3.845 9.159", "Si 3.884 7.695 10.518", "Si 3.847 1.920 11.879", "Si 5.772 5.770 13.239", "Si 5.775 7.695 14.600", "Si 0.000 3.846 15.962", "Si 7.700 5.770 17.324", "Si 5.465 5.769 7.873", "Si 5.813 7.694 9.159", "Si 0.034 3.845 10.518", "Si 7.697 5.770 11.878", "Si 1.922 1.921 13.239", "Si 1.925 3.846 14.600", "Si 3.850 7.695 15.961", "Si 3.850 1.921 17.321", "Si 5.465 1.920 7.873", "Si 5.813 3.845 9.159", "Si 0.034 7.695 10.518", "Si 7.697 1.920 11.878", "Si 1.922 5.770 13.239", "Si 1.925 7.695 14.600", "Si 3.850 3.846 15.961", "Si 3.849 5.771 17.322", "H 0.142 5.769 7.671", "H 2.182 5.769 6.500", "H 2.180 1.920 6.500", "H 0.142 1.920 7.673", "H 3.991 5.769 7.671", "H 6.031 5.769 6.500", "H 3.992 1.920 7.669", "H 6.032 1.920 6.500", "Si 1.926 5.771 18.685", "Si 1.926 7.697 20.045", "Si 3.851 3.846 21.412", "Si 3.851 5.774 22.771", "Si 5.779 1.920 24.134", "Si 5.778 3.849 25.491", "Si 0.004 7.696 26.875", "Si 0.005 1.936 28.227", "Si 1.942 5.762 29.595", "Si 1.930 0.005 30.935", "Si 3.871 3.848 32.411", "Si 1.926 1.922 18.684", "Si 1.927 3.846 20.047", "Si 3.851 7.697 21.408", "Si 3.851 1.920 22.774", "Si 5.780 5.773 24.130", "Si 5.784 7.694 25.497", "Si 0.003 3.852 26.855", "Si 0.005 5.763 28.237", "Si 1.948 1.926 29.573", "Si 1.977 3.831 30.963", "Si 3.859 0.021 32.294", "Si 5.774 5.771 18.684", "Si 5.774 7.697 20.044", "Si 7.699 3.846 21.405", "Si 7.699 5.772 22.763", "Si 1.921 1.921 24.130", "Si 1.921 3.850 25.484", "Si 3.849 7.692 26.841", "Si 3.848 1.921 28.188", "Si 5.757 5.768 29.574", "Si 5.757 0.011 30.903", "Si 0.003 3.819 32.230", "Si 5.774 1.922 18.683", "Si 5.773 3.846 20.046", "Si 7.699 7.697 21.404", "Si 7.699 1.921 22.766", "Si 1.921 5.775 24.126", "Si 1.918 7.696 25.493", "Si 3.846 3.850 26.839", "Si 3.845 5.770 28.204", "Si 5.756 1.938 29.559", "Si 5.740 3.846 30.945", "Si 7.675 0.009 32.251", "Si 3.876 5.853 33.714", "Si 5.837 1.866 35.117", "Si 5.760 3.864 36.368", "Si 3.871 1.869 33.757", "Si 5.871 5.785 35.003", "Si 6.613 7.634 36.326", "Si 0.004 5.749 33.540", "Si 1.863 1.847 35.014", "Si 1.833 3.895 36.179", "Si 5.948 6.898 38.513", "Si 7.677 1.924 33.620", "Si 1.863 5.878 34.959", "Si 1.401 7.690 36.438", "Si 3.659 4.083 37.575", "Er 5.676 3.975 39.400", "Er 3.044 6.722 39.163", "Er 0.394 1.217 38.985", "Si 0.079 3.909 37.706", "Si 3.244 2.158 38.978", "Si 5.222 1.135 39.633", "Si 0.239 5.863 39.315", "Er 3.417 1.698 41.843", "Er 0.677 4.452 41.851", "Er 5.841 6.790 41.637", "Si 6.653 1.963 41.486", "Si 0.972 7.603 41.480", "Si 3.501 4.554 41.106", "Si 2.927 6.532 42.212", "Si 5.469 3.890 42.260", "Er 1.055 7.014 44.403", "Er 6.006 2.046 44.413", "Er 3.428 4.463 44.232", "Si 4.252 7.311 44.085", "Si 6.288 5.265 44.103", "Si 1.043 2.055 43.442", "Si 0.550 4.080 44.739", "Si 3.055 1.566 44.741", "Er 6.353 4.620 46.962", "Er 3.604 7.373 46.951", "Er 1.033 2.058 46.776", "Si 1.843 4.913 46.637", "Si 3.888 2.868 46.625", "Si 6.413 7.422 46.098", "Si 5.851 1.713 47.321", "Si 0.705 6.878 47.324", "Er 3.966 2.242 49.485", "Er 1.215 4.995 49.491", "Er 6.364 7.386 49.315", "Si 7.196 2.516 49.227", "Si 1.490 0.526 49.229", "Si 4.027 5.053 48.665", "Si 3.459 7.031 49.893", "Si 6.005 4.482 49.894", "Er 1.565 7.548 52.061", "Er 6.525 2.588 52.061", "Er 3.952 4.975 51.882", "Si 4.786 0.121 51.748", "Si 6.797 5.809 51.748", "Si 1.627 2.650 51.205", "Si 1.063 4.636 52.427", "Si 3.613 2.085 52.427"], "doped": ["Si 1.615 5.769 7.552", "Si 1.963 7.694 8.838", "Si 3.880 3.853 10.200", "Si 3.827 5.780 11.562", "Si 5.747 1.936 12.925", "Si 5.737 3.863 14.288", "Si -0.042 7.719 15.652", "Si 7.645 1.947 17.016", "Si 1.615 1.920 7.553", "Si 1.963 3.845 8.838", "Si 3.880 7.702 10.200", "Si 3.827 1.930 11.562", "Si 5.747 5.786 12.925", "Si 5.737 7.713 14.288", "Si -0.042 3.869 15.652", "Si 7.645 5.796 17.016", "Si 5.465 5.769 7.553", "Si 5.813 7.694 8.838", "Si 0.030 3.853 10.200", "Si 7.676 5.780 11.562", "Si 1.897 1.936 12.924", "Si 1.887 3.863 14.288", "Si 3.807 7.719 15.651", "Si 3.794 1.947 17.014", "Si 5.465 1.920 7.552", "Si 5.813 3.845 8.838", "Si 0.030 7.702 10.200", "Si 7.676 1.930 11.562", "Si 1.897 5.786 12.925", "Si 1.887 7.713 14.288", "Si 3.807 3.870 15.651", "Si 3.794 5.797 17.014", "H 0.142 5.769 7.350", "H 2.182 5.769 6.179", "H 2.180 1.920 6.179", "H 0.142 1.920 7.352", "H 3.991 5.769 7.350", "H 6.031 5.769 6.179", "H 3.992 1.920 7.348", "H 6.032 1.920 6.180", "Si 1.867 5.803 18.380", "Si 1.854 7.730 19.744", "Si 3.775 3.886 21.110", "Si 3.763 5.814 22.473", "Si 5.684 1.970 23.840", "Si 5.670 3.898 25.205", "Si -0.101 7.753 26.578", "Si -0.110 1.987 27.940", "Si 1.811 5.831 29.318", "Si 1.787 0.065 30.684", "Si 3.757 3.916 32.107", "Si 1.867 1.953 18.380", "Si 1.855 3.880 19.744", "Si 3.775 7.736 21.108", "Si 3.763 1.963 22.474", "Si 5.685 5.820 23.838", "Si 5.677 7.745 25.205", "Si -0.104 3.904 26.567", "Si -0.113 5.824 27.942", "Si 1.819 1.983 29.307", "Si 1.836 3.901 30.688", "Si 3.731 0.069 32.028", "Si 5.714 5.803 18.378", "Si 5.702 7.730 19.741", "Si 7.621 3.887 21.103", "Si 7.608 5.813 22.466", "Si 1.827 1.972 23.828", "Si 1.815 3.898 25.190", "Si 3.731 7.754 26.543", "Si 3.720 1.976 27.907", "Si 5.626 5.847 29.261", "Si 5.621 0.071 30.621", "Si -0.173 3.927 31.917", "Si 5.715 1.953 18.378", "Si 5.701 3.880 19.741", "Si 7.621 7.737 21.105", "Si 7.607 1.966 22.466", "Si 1.828 5.821 23.828", "Si 1.811 7.749 25.189", "Si 3.731 3.906 26.555", "Si 3.709 5.839 27.909", "Si 5.634 1.993 29.266", "Si 5.596 3.927 30.613", "Si 7.517 0.086 32.003", "Si 3.778 5.891 33.448", "Si 5.655 1.961 34.913", "Si 5.622 3.910 36.254", "Si 3.749 1.944 33.455", "Si 5.721 5.821 34.838", "Si 6.377 7.710 36.179", "Si -0.183 5.813 33.297", "Si 1.686 2.071 34.588", "Si 1.722 3.954 36.026", "Si 5.911 6.934 38.444", "Si 7.437 2.059 33.314", "Si 1.747 5.831 34.639", "Si 1.072 7.809 35.695", "Si 3.521 4.413 37.434", "Er 5.647 3.936 39.338", "Er 3.050 6.572 39.335", "Er 0.343 1.265 39.038", "Si -0.027 3.847 37.536", "Si 2.631 3.455 39.485", "Si 5.156 1.113 39.610", "Si 0.199 5.793 39.143", "Er 3.422 1.661 41.792", "Er 0.767 4.382 41.714", "Er 5.861 6.700 41.614", "Si 6.649 1.841 41.469", "Si 0.999 7.474 41.373", "Si 3.656 4.558 41.264", "Si 2.927 6.522 42.253", "Si 5.613 3.818 42.260", "Er 1.044 6.991 44.379", "Er 6.031 1.985 44.405", "Er 3.462 4.413 44.225", "Si 4.317 7.255 44.083", "Si 6.302 5.259 44.092", "Si 1.125 2.088 43.507", "Si 0.568 4.076 44.720", "Si 3.111 1.511 44.737", "Er 6.370 4.593 46.948", "Er 3.623 7.340 46.941", "Er 1.062 2.043 46.758", "Si 1.857 4.892 46.617", "Si 3.917 2.825 46.617", "Si 6.431 7.391 46.102", "Si 5.877 1.688 47.321", "Si 0.722 6.857 47.315", "Er 3.979 2.224 49.483", "Er 1.232 4.980 49.482", "Er 6.376 7.368 49.317", "Si 7.219 2.498 49.224", "Si 1.503 0.509 49.217", "Si 4.048 5.039 48.675", "Si 3.468 7.018 49.890", "Si 6.018 4.465 49.896", "Er 1.565 7.548 52.061", "Er 6.525 2.588 52.061", "Er 3.952 4.975 51.882", "Si 4.786 0.121 51.748", "Si 6.797 5.809 51.748", "Si 1.627 2.650 51.205", "Si 1.063 4.636 52.427", "Si 3.613 2.085 52.427", "Cl 2.476 8.336 37.400"]}, "notes_on_the_results": {"warnings": ["In r²SCAN a site at the interface is only 0.07 eV over the interface's lowest and gives a shift of −0.03 eV, so the shift hangs on which is taken.", "A form of the main sites' sort that r²SCAN puts up to 0.4 eV lower was set aside, in which an atom beside Cl bonds to one beside its copy in the next cell. Where such forms were tried in a wider cell of bulk-like Si, they didn't survive.", "In r²SCAN the segregation energy from Si changes by +0.28 eV at the lower density, so the main value isn't a lone dopant's.", "Inside Er₃Si₅, r²SCAN puts Cl 1.46 eV lower in place of Si, so the main value from there isn't counted from its lowest site."]}, "run_times": ["r²SCAN relaxation in our DFT code, 61 runs (145 to 146 atoms): 148 to 1,242 s each on 16 vCPUs (AMD EPYC).", "search of the dopant's sites with the learned potential PET-MAD (145 atoms): 424 s on 16 vCPUs (Intel Xeon).", "r²SCAN single point in our DFT code, 16 runs (2 to 146 atoms): 3 to 439 s each on 16 vCPUs (AMD EPYC).", "HSE06 single point in our DFT code, 5 runs (145 to 146 atoms): 2,502 to 5,384 s each on 60 vCPUs (Intel Xeon).", "r²SCAN relaxation in our DFT code, 4 runs (580 to 581 atoms): 565 to 1,308 s each on 60 vCPUs (AMD EPYC, Intel Xeon).", "r²SCAN single point in our DFT code, 2 runs (580 to 581 atoms): 306 to 727 s each on 32 vCPUs (AMD EPYC).", "run in our DFT code that needed a larger machine, 2 runs (581 atoms): 824 to 849 s each on 32 vCPUs (AMD EPYC).", "r²SCAN single point in our DFT code, 2 runs (581 atoms): 845 to 1,100 s each on 60 vCPUs (Intel Xeon).", "r²SCAN band edges of a bulk crystal in our DFT code, 2 runs (2 atoms): 5 s each on 16 vCPUs (AMD EPYC).", "HSE06 band edges of a bulk crystal in our DFT code (2 atoms): 7 s on 16 vCPUs (AMD EPYC)."]}